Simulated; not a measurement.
{"formula": "AgHg2BS4", "space_group": "Pmn2_1", "property": "point defect", "of": {"defect": "Ag vacancy"}, "method": {"name": "r²SCAN supercell at one k-point, searched from several starting structures in PBEsol, corrected for its size, and set against HSE06's band edges", "program": "VASP 6.6.1, with our DFT code for the band edges and the permittivity, and pydefect 0.10.1 for the correction"}, "notes": ["Charges from +3 to −1 were calculated, in a supercell of 64 atoms whose images lie 12.1 Å apart. There, at one mean-value k-point, away from Γ, VASP relaxed 18 defect structures with PBEsol, and then, with r²SCAN, the best at each charge that the defect held. A relaxation stops, often at its first step in the second functional, once it is predicted to gain under 4 meV more in the first or 8 meV in the second, and that gain is counted. One that runs out of steps may have up to 50 meV left. The size correction (after Kumagai and Oba) uses a static permittivity of 14 to 23 by axis.", "The remaining notes are on the crystal's structure and ground state.", "r²SCAN puts Cu's and Ag's filled d levels too high, so such a compound's gap is typically 0.6 to 1.1 eV too narrow, and can close."], "caution": "Some of these results are doubtful; see the notes after them.", "structure": {"cell": {"a": 7.796, "b": 6.621, "c": 6.456}, "sites": [["Ag", "2a", 0, 0.148, 0], ["Hg", "4b", 0.2432, 0.2992, 0.4694], ["B", "2a", 0, 0.8108, 0.4944], ["S", "2a", 0, 0.0816, 0.6084], ["S", "2a", 0, 0.8099, 0.1947], ["S", "4b", 0.2088, 0.6784, 0.5848]], "relaxed_in": "r²SCAN", "starting_structure": "a calculated one from the Alexandria database"}, "values": {"host_band_gap_eV": 1.64, "stable_charges": [3, 1, -1], "further_charges_may_be_stable": true, "transition_levels": [{"charges": "+3/+1", "above_valence_band_eV": 0.25, "below_conduction_band_eV": 1.39}, {"charges": "+1/-1", "above_valence_band_eV": 0.36, "below_conduction_band_eV": 1.28}], "formation_energy_with_fermi_level_at_valence_band_top_eV": {"+3": 0.04, "+2": 0.29, "+1": 0.54, "-1": 1.26}, "formation_energy_with_fermi_level_in_mid_gap_eV": 0.44, "growth_for_these_energies": {"favours_the_defect": "most", "chemical_potentials_from_elements_at_0_K_eV": {"Ag": -0.11}, "in_equilibrium_with": ["the phases into which the crystal would decompose, in its place", "solid AgBS₂ (structure by analogy)", "solid BS₂"]}, "opposite_growth": {"chemical_potentials_from_elements_at_0_K_eV": {"Ag": 0.0}, "in_equilibrium_with": ["the phases into which the crystal would decompose, in its place", "elemental Ag"], "adds_to_formation_energy_eV": 0.11}}, "ground_state": {"method": "r²SCAN", "program": "our DFT code", "energy_above_hull_meV_per_atom": 29, "magnetic_order": "none"}, "notes_on_the_results": {"notes": ["Aligned by the mean electrostatic potential, HSE06's valence-band top lies 0.43 eV below r²SCAN's, and its conduction-band bottom 0.23 eV above r²SCAN's, whose gap is 0.98 eV with the supercell's settings. These values leave out spin–orbit coupling, which narrows the ground state's gap by 0.02 eV. Unless it is said below, a deep level stays put while those edges move, so its depth changes by that edge's shift.", "The level (+3/+1) takes more than one electron at once, but there the charge +2 lies 0.00 eV higher, so near that a negative U isn't shown. The level (+1/−1) takes more than one electron at once (negative U), and there the charge 0 lies 0.33 eV higher by a hydrogen-like estimate.", "At a charge of −1, its 4 nearest S (at first 2.57 to 2.60 Å away) move by up to 0.3 Å inwards. At a charge of +1, one S atom nearby moves 2.1 Å, and then has 1 S at 2.05 Å. At a charge of +3, one S atom nearby moves 2.6 Å, and then has 2 S at 2.03 to 2.21 Å.", "These energies put the crystal 29 meV per atom above its competing phases of other formulas, which is within the functional's error, so it is taken as level with them, which narrows the chemical potentials' range or fixes them.", "That near the valence-band top, and at so high a charge, (+3/+1) may not lie in the gap at all, given the error of the correction for the cell's size.", "With the Fermi level less than 0.38 eV below the conduction-band bottom its energy is below zero, so it would form until it had pushed the Fermi level back.", "The level (+3/+1) lies inside r²SCAN's own valence band, and would leave the gap if it moved with that edge to HSE06's. Only the nearest neighbours are listed, so longer bonds may be left out."], "on_the_method": {"known_error": "This sort of defect wasn't checked systematically, but donors' levels deeper than 0.1 eV were 0.4 eV from measured ones on average, and anion vacancies' 0.6 eV; formation energies were 0.5 eV off for Schottky and Frenkel pairs, nearly all in halides, and a like calculation of neutral oxygen vacancies was 0.8 eV off."}}, "run_times": {"this_property": ["Our DFT code, r²SCAN single point (16 atoms, 36 k-points): 16 s on 4 vCPUs (Intel Xeon 6975P-C).", "Our DFT code, HSE06 single point with band energies (16 atoms, 54 k-points, bands at 2 k-points): 3.2 min on 16 vCPUs (AMD EPYC).", "Our DFT code, r²SCAN single point with band energies (16 atoms, 64 k-points, bands at 4 k-points): 21 s on 4 vCPUs (AMD EPYC).", "Our DFT code, r²SCAN DFPT Γ-point phonons, permittivity and Born charges with their ground state (16 atoms, 72 k-points, 294-point k-mesh for the density and further k-points of its own for the field's response): 2.9 min on 16 vCPUs (AMD EPYC).", "Our DFT code, r²SCAN DFPT Γ-point phonons with their ground state (16 atoms, 256 k-points): 3.3 min on 16 vCPUs (AMD EPYC).", "pydefect, finite-size charge corrections, 19 runs: 2 to 3 s each on 4 vCPUs (AMD EPYC), summing to 55 s.", "Its runs, timed or not, include those on the perfect crystal, and any on an element, but not those behind its hull of competing phases."]}}